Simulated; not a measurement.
{"formula": "Sn4As3Se", "space_group": "C2/m", "property": "electric field gradients and quadrupole couplings", "method": {"name": "r²SCAN+rVV10", "program": "dft", "known_error": "In our tests on 74 crystals, 83 quadrupole couplings of various elements lay typically 10% from the measured ones, and within 25% four times in five, though small ones can be far off."}, "notes": ["The gradients are for atoms at rest. Vzz is the tensor's principal value of largest size. A coupling is the size of eQVzz/h, for the isotope's tabulated quadrupole moment Q (Stone, IAEA, INDC(NDS)-0833, 2021). A site's number counts its element's sites in the structure's order.", "Spin–orbit coupling is left out, which can move the gradients at and beside Sn. In our tests it moved some heavy elements' by next to nothing, and Bi's in Bi₂Se₃ by over half."], "caution": "Some of these results are doubtful; see the notes after them.", "structure": {"cell": {"a": 13.593, "b": 4.084, "c": 7.073, "beta": 100.48}, "sites": [["Sn", "4i", 0.131, 0, 0.3673], ["Sn", "4i", 0.3735, 0, 0.116], ["As", "2a", 0, 0, 0], ["As", "4i", 0.2446, 0, 0.7478], ["Se", "2d", 0, 0.5, 0.5]], "relaxed_in": "r²SCAN+rVV10", "starting_structure": "a calculated one from the Alexandria database"}, "values": {"sites": {"Sn1": {"Vzz_1e21_V_per_m2": -6.04, "asymmetry": 0.3}, "Sn2": {"Vzz_1e21_V_per_m2": 4.97, "asymmetry": 0.06}, "As1": {"Vzz_1e21_V_per_m2": 1.33, "asymmetry": 0.62, "Vzz_axis": "towards a neighbouring Sn", "isotope": "75As", "quadrupole_coupling_size_MHz": 10.0, "highest_NQR_line_MHz": 5.32}, "As2": {"Vzz_1e21_V_per_m2": 0.89, "asymmetry": 0.73, "Vzz_axis": "towards a neighbouring Sn", "isotope": "75As", "quadrupole_coupling_size_MHz": 6.7, "highest_NQR_line_MHz": 3.64}, "Se": {"Vzz_1e21_V_per_m2": -2.67, "asymmetry": 0.48}}}, "ground_state": {"method": "r²SCAN+rVV10", "program": "dft", "energy_above_hull_meV_per_atom": 34, "magnetic_order": "none"}, "notes_on_the_results": {"notes": ["At As1, a coarser mesh of k-points changes the gradient by 11%.", "At As2, a coarser mesh of k-points changes the gradient by 17%.", "By Löwdin's projections, As1's p orbital along the axis of Vzz holds 1.18 electrons, and the two across it 1.20 each on average; As2's p orbital along the axis of Vzz holds 1.20 electrons, and the two across it 1.22 each on average. These counts move charge from anions to cations, so they compare only between sites with like neighbours, and to about 0.03 electron. In our tests an imbalance of under 0.2 electron followed the gradient poorly.", "At Sn1, Sn2 and Se, a coarser mesh of k-points may change the gradient by up to a quarter, or by 0.04 × 10²¹ V/m² where it is small.", "The remaining notes are on the crystal's structure and ground state.", "The crystal's relaxation began in space group P1 with 8 atoms in the primitive cell, and ended within 0.03 Å of the higher symmetry of space group C2/m."]}, "run_times": {"this_property": ["r²SCAN+rVV10 single point with electric field gradients, 2 runs (8 atoms): 51 s (1,024 k-points) and 89 s (2,000 k-points) on 16 vCPUs (AMD EPYC).", "r²SCAN+rVV10 single point (8 atoms, 432 k-points): 38 s on 16 vCPUs (AMD EPYC).", "Together these used 47 vCPU-minutes."]}}